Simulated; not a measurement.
{"material": "amorphous SiO₂/largely crystalline HfO₂ with an oxide layer of 50% Hg and 50% Lu", "family": "dipole layers between amorphous silica and largely crystalline hafnia", "design": {"dopant": "Lu", "codopant": "Hg", "share": 50}, "added_cations_1e14_per_cm2": {"Hg": 3.63, "Lu": 3.63}, "method": "Learned potentials made this structure. NEP89 quenched the two films, and PET-MAD relaxed them, and then, with every mass set to 25 u, melted the middle of the stack at 5000 K, held it at 3200 K for 4.5 ps, cooled it to 1400 K in 9 ps and then to 100 K, and relaxed it. r²SCAN at 500 eV (PAW, Γ point, dipole correction) then relaxed it for up to 12 steps, towards 0.12 eV/Å. Atoms tagged 0 stayed where the potentials put them, and those tagged 2 moved as one body. The undoped stacks' and crystalline oxides' values were calculated beforehand in the DFT code, with the same PAW files. A threshold shift is the vacuum step of a blank, which is the same stack with a layer of HfO₂, less this stack's.", "check_against_measurements": "This method missed its check: for six elements, differences between mean shifts were 0.32 V off, where 0.25 was allowed and predicting no change gives 0.44. That supports a large change's direction, and not its size. The other quantities are unchecked. No measured shift was compared for Hg. No measured shift was compared for Lu.", "limits": "There is no silicon channel, gate metal or fixed charge, and the layer was put at the interface by hand. The potentials have no explicit long-range electrostatics. PET-MAD's energies favour large dipoles more than r²SCAN's do, so it probably exaggerates differences between layers. The slab's free faces can set its gap. The melt's height is fixed by an assumed volume for each oxide, which the added thickness mostly repeats.", "note": "This is one small glass. Its step scatters from glass to glass by 0.6 to 1.2 V, depending on the layer, so only the mean of many is a prediction. A state's shares are as the DFT code divides it among the atoms, and another division would give other shares.", "zero_of_the_shifts": "The blank only adds HfO₂ to HfO₂, which should shift nothing, yet its vacuum step lies 0.26 ± 0.05 V from that of the stack with no layer, for an unknown cause. So the zero of these shifts is unsure by about that much, and those from the blank were mostly more negative than the measured ones.", "r2SCAN": {"vacuum_step_hafnia_less_silica_eV": -0.152, "slab_gap_eV": 2.223, "highest_filled_state_shares": {"O": 0.95, "Si": 0.0, "Hf": 0.04, "Hg": 0.0, "Lu": 0.0}, "lowest_empty_state_shares": {"O": 0.52, "Si": 0.04, "Hf": 0.01, "Hg": 0.43, "Lu": 0.01}, "threshold_shift_V": -0.814, "largest_force_left_eV_per_angstrom": 0.093, "dopants": {"Hg": {"effective_coordination_number": 2.19, "oxygen_bond_angstrom": 2.046, "share_of_its_oxygens_on_Si": 0.62, "share_of_its_oxygens_on_Hf": 0.62}, "Lu": {"effective_coordination_number": 5.54, "oxygen_bond_angstrom": 2.228, "share_of_its_oxygens_on_Si": 0.33, "share_of_its_oxygens_on_Hf": 0.72}}, "Si_O_Si_bridges": 41, "oxygens_on_one_Si": 14, "O_O_bonds": 0}, "HSE06_on_that_structure": {"vacuum_step_hafnia_less_silica_eV": -0.21, "slab_gap_eV": 3.393}, "structure_from_the_learned_potentials": {"cell_angstrom": [10.5, 10.5, 29.0], "elements": "O Si Si Si O O O Si O O O O O O O Si O O Si Si O O Si O O Si O O Si O Si O Si O Si O O O Si O O O O O Si Si O O O Si O O O O Si O O Si O O O O O Si O Si O Si Si Si O O O O Hf O O O Hf Hf O Hf O Hf Hf O O Hf O O O O Hf O O O O Hf Hf O O O Hf O O Hf O O O O Hf O Hf Hf O O Hf Hf Hf O O O O O O O O O Hf O O Hf Hf Hf Hf O O O O Hf O O O O O Hg Hg O O Lu O Lu Lu Hg O O Lu O O Hg O O", "tags": "000101011001010100111011011100010111100000010000100101010111101011000101121212111112222212121112122222221121222112121211212212111121221211222111111111111111111111", "positions_angstrom": [[7.743, 0.365, 5.487], [9.655, 6.299, 8.106], [7.18, 1.645, 6.362], [8.031, 7.13, 10.689], [1.966, 5.513, 5.689], [10.014, 2.438, 13.084], [10.245, 7.582, 7.321], [2.774, 9.579, 10.133], [2.95, 0.696, 10.31], [6.762, 8.245, 5.293], [7.498, 1.3, 7.94], [0.901, 2.084, 11.056], [8.402, 5.485, 7.456], [5.765, 3.093, 13.347], [0.429, 5.288, 8.028], [9.62, 0.854, 13.27], [3.124, 0.401, 6.714], [3.268, 7.054, 7.452], [1.451, 9.258, 12.611], [1.003, 2.766, 12.509], [6.561, 7.532, 10.113], [9.973, 4.476, 5.736], [5.026, 7.421, 10.613], [4.159, 8.77, 10.442], [5.882, 6.712, 7.28], [10.343, 7.541, 14.527], [8.476, 8.468, 11.486], [7.15, 10.235, 10.093], [1.796, 0.036, 7.584], [5.55, 1.588, 6.163], [4.544, 6.226, 8.038], [1.526, 9.028, 11.008], [3.195, 3.532, 8.13], [9.156, 6.752, 9.578], [2.356, 2.406, 15.154], [9.18, 0.751, 14.799], [9.058, 8.432, 14.556], [1.057, 1.199, 8.478], [6.973, 10.341, 8.489], [4.412, 6.795, 5.154], [4.245, 4.676, 7.656], [9.366, 8.758, 5.302], [4.045, 2.17, 8.239], [2.487, 3.364, 9.601], [7.913, 9.271, 5.882], [8.308, 4.665, 6.058], [7.144, 5.593, 5.255], [2.264, 9.379, 8.629], [1.511, 3.733, 15.552], [2.872, 6.86, 5.874], [5.365, 10.351, 8.131], [4.455, 6.265, 9.644], [7.734, 9.245, 7.531], [6.05, 1.044, 15.199], [6.051, 6.814, 5.668], [2.177, 2.296, 13.5], [7.751, 3.126, 6.032], [7.467, 9.763, 11.635], [0.451, 10.48, 12.967], [6.296, 7.947, 14.891], [0.82, 7.898, 13.25], [1.903, 3.441, 7.118], [7.813, 5.832, 11.661], [0.908, 4.65, 6.595], [1.091, 4.412, 12.353], [5.632, 2.611, 14.908], [0.64, 10.018, 6.613], [0.274, 8.526, 6.121], [4.538, 0.976, 7.281], [1.875, 1.837, 9.8], [1.712, 7.989, 5.484], [8.359, 0.419, 12.36], [0.18, 5.793, 18.25], [2.168, 5.791, 22.025], [9.934, 2.435, 19.652], [10.142, 2.296, 21.819], [8.265, 10.054, 17.025], [2.169, 9.292, 22.028], [4.72, 2.363, 19.674], [2.105, 5.722, 19.194], [3.634, 4.409, 19.505], [9.562, 5.918, 19.839], [0.508, 9.794, 18.007], [3.635, 9.29, 23.425], [6.299, 0.548, 22.324], [7.414, 2.299, 22.026], [4.887, 5.797, 21.841], [6.299, 7.545, 22.324], [4.002, 2.511, 15.33], [4.93, 0.544, 23.798], [6.161, 2.236, 18.209], [7.745, 4.048, 23.842], [10.052, 9.231, 19.693], [0.692, 2.11, 18.19], [8.683, 4.117, 19.425], [7.412, 9.297, 22.029], [3.517, 6.88, 14.569], [3.635, 2.29, 23.426], [8.892, 2.296, 23.406], [10.184, 7.546, 23.773], [7.744, 0.548, 23.841], [10.14, 5.795, 21.818], [3.634, 5.791, 23.423], [4.886, 9.296, 21.842], [0.874, 7.374, 20.171], [2.084, 0.639, 18.696], [2.487, 7.54, 23.842], [3.17, 9.517, 18.029], [2.487, 4.041, 23.841], [4.93, 7.542, 23.799], [1.055, 0.541, 22.306], [5.708, 9.819, 17.964], [4.61, 8.487, 13.752], [1.055, 4.041, 22.304], [9.115, 4.53, 16.562], [2.486, 0.54, 23.846], [7.58, 3.793, 17.533], [8.892, 5.795, 23.406], [0.442, 5.284, 16.3], [3.54, 1.915, 18.076], [10.185, 4.042, 23.774], [8.867, 0.418, 19.772], [10.182, 0.545, 23.774], [4.93, 4.044, 23.8], [5.961, 7.645, 20.218], [4.888, 2.298, 21.843], [3.554, 0.499, 20.13], [4.021, 9.238, 15.487], [4.652, 9.286, 19.636], [3.64, 7.138, 19.248], [2.17, 2.289, 22.028], [5.206, 5.801, 19.718], [1.054, 7.542, 22.304], [8.891, 9.295, 23.406], [7.292, 0.55, 18.503], [7.414, 5.796, 22.027], [0.783, 4.174, 20.192], [6.029, 3.992, 20.257], [7.745, 7.545, 23.84], [6.299, 4.046, 22.324], [10.14, 9.295, 21.819], [6.058, 0.511, 20.202], [0.828, 0.55, 20.276], [0.737, 7.508, 15.906], [8.792, 7.702, 19.511], [6.391, 6.79, 16.482], [2.345, 5.641, 13.51], [6.432, 3.63, 15.855], [2.376, 5.848, 17.213], [10.116, 0.802, 16.722], [8.673, 2.058, 17.84], [7.546, 9.786, 15.069], [4.355, 0.485, 16.597], [9.608, 5.125, 12.249], [6.46, 5.556, 18.058], [10.196, 5.906, 14.415], [2.713, 7.89, 16.592], [2.984, 9.428, 13.037], [1.909, 1.066, 15.953], [5.501, 4.983, 12.778], [4.906, 6.893, 12.164], [6.22, 9.449, 12.638]]}, "structure_after_r2SCAN": {"cell_angstrom": [10.5, 10.5, 29.0], "elements": "O Si Si Si O O O Si O O O O O O O Si O O Si Si O O Si O O Si O O Si O Si O Si O Si O O O Si O O O O O Si Si O O O Si O O O O Si O O Si O O O O O Si O Si O Si Si Si O O O O Hf O O O Hf Hf O Hf O Hf Hf O O Hf O O O O Hf O O O O Hf Hf O O O Hf O O Hf O O O O Hf O Hf Hf O O Hf Hf Hf O O O O O O O O O Hf O O Hf Hf Hf Hf O O O O Hf O O O O O Hg Hg O O Lu O Lu Lu Hg O O Lu O O Hg O O", "tags": "000101011001010100111011011100010111100000010000100101010111101011000101121212111112222212121112122222221121222112121211212212111121221211222111111111111111111111", "positions_angstrom": [[7.743, 0.365, 5.487], [9.655, 6.299, 8.106], [7.18, 1.645, 6.362], [8.022, 7.154, 10.688], [1.966, 5.513, 5.689], [9.982, 2.534, 13.031], [10.245, 7.582, 7.321], [2.764, 9.603, 10.143], [2.928, 0.723, 10.305], [6.762, 8.245, 5.293], [7.498, 1.3, 7.94], [0.888, 2.167, 11.041], [8.402, 5.485, 7.456], [5.698, 3.179, 13.378], [0.429, 5.288, 8.028], [9.622, 0.946, 13.257], [3.124, 0.401, 6.714], [3.268, 7.054, 7.452], [1.483, 9.363, 12.66], [0.981, 2.869, 12.491], [6.557, 7.57, 10.098], [9.973, 4.476, 5.736], [5.026, 7.46, 10.612], [4.156, 8.802, 10.424], [5.882, 6.712, 7.28], [10.396, 7.69, 14.622], [8.477, 8.488, 11.484], [7.165, 10.247, 10.084], [1.796, 0.036, 7.584], [5.55, 1.588, 6.163], [4.544, 6.226, 8.038], [1.54, 9.076, 11.058], [3.195, 3.532, 8.13], [9.14, 6.764, 9.566], [2.277, 2.506, 15.13], [9.151, 0.891, 14.777], [9.134, 8.615, 14.675], [1.057, 1.199, 8.478], [6.973, 10.341, 8.489], [4.412, 6.795, 5.154], [4.245, 4.676, 7.656], [9.366, 8.758, 5.302], [4.045, 2.17, 8.239], [2.486, 3.378, 9.587], [7.913, 9.271, 5.882], [8.308, 4.665, 6.058], [7.144, 5.593, 5.255], [2.264, 9.379, 8.629], [1.378, 3.809, 15.473], [2.872, 6.86, 5.874], [5.365, 10.351, 8.131], [4.463, 6.292, 9.641], [7.734, 9.245, 7.531], [5.954, 1.152, 15.231], [6.051, 6.814, 5.668], [2.154, 2.373, 13.472], [7.751, 3.126, 6.032], [7.482, 9.795, 11.643], [0.475, 10.595, 12.975], [6.322, 8.073, 14.921], [0.868, 8.026, 13.34], [1.903, 3.441, 7.118], [7.777, 5.868, 11.657], [0.908, 4.65, 6.595], [1.078, 4.518, 12.388], [5.549, 2.724, 14.946], [0.64, 10.018, 6.613], [0.274, 8.526, 6.121], [4.538, 0.976, 7.281], [1.857, 1.86, 9.804], [1.712, 7.989, 5.484], [8.394, 0.466, 12.319], [0.045, 5.928, 18.261], [2.0, 5.959, 22.064], [9.822, 2.589, 19.683], [9.973, 2.464, 21.857], [8.168, 10.254, 17.035], [2.001, 9.46, 22.067], [4.583, 2.548, 19.709], [1.944, 5.767, 19.205], [3.491, 4.494, 19.594], [9.434, 6.096, 19.864], [0.379, 9.976, 18.063], [3.466, 9.458, 23.464], [6.131, 0.716, 22.362], [7.246, 2.467, 22.065], [4.718, 5.965, 21.88], [6.131, 7.713, 22.363], [3.914, 2.642, 15.35], [4.761, 0.712, 23.837], [6.074, 2.426, 18.284], [7.577, 4.216, 23.881], [9.909, 9.392, 19.734], [0.606, 2.279, 18.228], [8.568, 4.284, 19.456], [7.243, 9.465, 22.067], [3.579, 6.882, 14.603], [3.466, 2.458, 23.464], [8.723, 2.464, 23.445], [10.016, 7.714, 23.812], [7.575, 0.716, 23.88], [9.972, 5.963, 21.857], [3.465, 5.959, 23.462], [4.718, 9.464, 21.881], [0.726, 7.512, 20.197], [1.976, 0.783, 18.758], [2.318, 7.708, 23.881], [3.067, 9.659, 18.091], [2.318, 4.209, 23.88], [4.762, 7.71, 23.838], [0.887, 0.709, 22.345], [5.599, 10.003, 17.982], [4.592, 8.528, 13.82], [0.886, 4.209, 22.342], [9.019, 4.612, 16.577], [2.318, 0.708, 23.885], [7.47, 3.941, 17.587], [8.723, 5.963, 23.445], [0.35, 5.35, 16.328], [3.457, 2.021, 18.096], [10.017, 4.21, 23.813], [8.717, 0.564, 19.815], [10.014, 0.713, 23.813], [4.762, 4.212, 23.838], [5.738, 7.808, 20.239], [4.719, 2.466, 21.881], [3.404, 0.679, 20.201], [3.982, 9.23, 15.571], [4.566, 9.522, 19.678], [3.486, 7.186, 19.027], [2.001, 2.457, 22.066], [5.047, 5.949, 19.744], [0.886, 7.71, 22.342], [8.722, 9.463, 23.445], [7.179, 0.726, 18.523], [7.245, 5.964, 22.066], [0.637, 4.325, 20.224], [5.893, 4.174, 20.284], [7.576, 7.713, 23.879], [6.131, 4.214, 22.363], [9.972, 9.463, 21.857], [5.917, 0.651, 20.222], [0.676, 0.732, 20.31], [0.805, 7.576, 15.982], [8.654, 7.868, 19.517], [6.353, 6.945, 16.536], [2.36, 5.674, 13.566], [6.337, 3.754, 15.889], [2.251, 5.745, 17.231], [10.038, 0.968, 16.75], [8.581, 2.217, 17.882], [7.523, 9.928, 15.086], [4.214, 0.577, 16.589], [9.548, 5.231, 12.413], [6.358, 5.716, 18.112], [10.163, 6.061, 14.462], [2.788, 7.851, 16.791], [3.024, 9.538, 13.066], [1.832, 1.17, 15.931], [5.467, 5.068, 12.821], [4.906, 6.969, 12.17], [6.239, 9.503, 12.647]]}, "run_times": ["melt and quench of 2 cells with the learned potential PET-MAD, 64 runs (162 atoms): 2,402 to 5,779 s each on 4 vCPUs (AMD EPYC, Intel Xeon).", "r²SCAN relaxation, 122 runs (162 atoms): 155 to 1,559 s each on 16 vCPUs (AMD EPYC, Intel Xeon).", "HSE06 single point, 3 runs (162 atoms): 502 to 911 s each on 16 vCPUs (AMD EPYC, Intel Xeon)."]}